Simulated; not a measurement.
{"material": "amorphous Hf₀.₉Al₀.₁O₁.₉₅ on Si", "family": "amorphous insulators on silicon, germanium and other cubic channels", "design": {"channel": "Si", "host": "Hf", "guest": "Al", "share": 0.1, "nitrogen": 0}, "what": "one periodic stack of amorphous Hf₀.₉Al₀.₁O₁.₉₅ and Si(001), with two interfaces", "formula": "Al4Hf34O90Si88", "method": "A stack is periodic, with two abrupt interfaces on Si(001), and has no native oxide, interlayer, hydrogen or fixed charge. The insulator has just enough extra anions to take the electrons of the faces' cut bonds. The insulator was melted and quenched between the faces by the learned potential PET-MAD, with every mass set to 25 u, under restraints that keep the channel whole, its back bonds free of anions, the anions apart and the film unpolarised. Then r²SCAN relaxed it for up to about eight steps at one k-point, with the channel's inner planes held, and lined up the two sides by the potentials at their atoms. The insulator's edges are medians over 6 cells of the glass alone, which PET-MAD quenched and r²SCAN relaxed. They are from PBE0 with 1/ε∞ of exact exchange, in one snapshot of PET-MAD's zero-point and 300 K vibrations. The channel's edges are HSE06's at r²SCAN's lattice, with the valence edge raised as spin–orbit coupling raises r²SCAN's. The code is our DFT code, but for the channel's lattice and spin–orbit shift and the glass's ε∞, which are VASP's.", "check_against_measurements": {"summary": "This method failed its check, against internal photoemission from one group on 12 channels and photoemission from seven groups on silicon. Between channels, a change in the insulator's conduction edge over the channel's valence edge was 0.68 eV off (root mean square), where 0.5 was allowed and predicting no change gives 0.70. A change of insulator was 0.69 eV off for electrons, against 0.64, and 0.87 for holes, against 0.92. Without silica, both were about twice as far off as predicting no change. Against internal photoemission, the conduction edges of insulators other than silica lay 0.5 eV too low on silicon, on average, and 0.5 eV too high on germanium. Barriers for holes were 0.7 eV too high on average, and Al₂O₃'s and HfO₂'s on silicon 0.9 to 2.3 eV too high. Nine of the alloy channels weren't compared, SiGe among them. The channel's gap, which the barrier for electrons subtracts, is unchecked, as are the density, the permittivity and the bonds.", "properties": {}}, "caveats": ["The potential feels no long-range field, and it sets where the ions near the interface end up, and so the interface's dipole. Melting eight pairs again in r²SCAN moved their mean barriers by up to 0.7 eV, and the standard errors leave that out.", "A stack has a gap if r²SCAN gives it over 0.3 eV at its one k-point. The others are averaged in, and the mean is unsound if they are the majority.", "By our own rule, a cell is partly crystallised if its cations' strongest Bragg peak is over half a perfect crystal's. Glassy ones have 0.15 to 0.4 of it, and some lie between.", "The hybrid's gaps of these glasses can miss those of real films by about 2 eV either way. Silica's is 9.9 eV against a measured 8.9 (Afanas'ev and Stesmans, 2000)."], "against_photoemission": "This very pair wasn't compared. In the check's HfO₂ on Si, the insulator's conduction edge over the channel's valence edge is 0.65 eV below the median of 3 series of measurements (whose values span 0.1 eV), and the barrier for holes is 1.12 eV above the median of 6 series of measurements (whose values span 0.6 eV). In the check's Hf₀.₉Si₀.₁O₂ on Si, the insulator's conduction edge over the channel's valence edge is 0.25 eV below one group's measured value, and the barrier for holes is 0.63 eV above one group's measured value. This design may miss by another amount.", "this_stack": {"electron_barrier_ev": 1.089, "hole_barrier_ev": 3.86, "r2scan_gap_at_one_k_point_ev": 1.213}, "mean_of_all_stacks": {"electron_barrier_ev": 1.176, "hole_barrier_ev": 3.774, "percent_with_a_gap": 100.0}, "partly_crystallised": false, "strongest_bragg_peak_of_the_cations": 0.274, "mean_atom_of_the_channel_faces": {"bonds_to_insulator_anions": 2.0, "bonds_to_insulator_cations": 0.0, "bonds_along_the_face": 0.0, "share_with_under_four_bonds": 0.0}, "largest_force_left_ev_angstrom": 0.11, "quench_ps": 13.8, "structure_from_learned_potential": {"lattice_angstrom": [[10.88, 0.0, 0.0], [0.0, 10.88, 0.0], [0.0, 0.0, 29.413]], "sites_fractional": [["Si", 0.9845, 0.9811, 0.4632], ["Si", 0.2787, 0.2506, 0.4709], ["Si", 0.9916, 0.4812, 0.4626], ["Si", 0.2853, 0.7561, 0.4698], ["Si", 0.4836, 0.9757, 0.4642], ["Si", 0.7934, 0.2673, 0.4627], ["Si", 0.4816, 0.4633, 0.4653], ["Si", 0.7837, 0.7675, 0.4586], ["Si", 0.1351, 0.3643, 0.4209], ["Si", 0.3789, 0.1195, 0.4183], ["Si", 0.134, 0.8672, 0.4223], ["Si", 0.3804, 0.6143, 0.4193], ["Si", 0.6308, 0.3645, 0.42], ["Si", 0.8864, 0.1238, 0.4143], ["Si", 0.6273, 0.8708, 0.4174], ["Si", 0.8848, 0.6203, 0.4147], ["Si", 0.0078, 0.2522, 0.3699], ["Si", 0.2493, 0.998, 0.3723], ["Si", 0.0071, 0.7514, 0.3709], ["Si", 0.2485, 0.4978, 0.3722], ["Si", 0.5025, 0.2466, 0.3715], ["Si", 0.7492, 0.0014, 0.3708], ["Si", 0.5004, 0.7463, 0.3713], ["Si", 0.748, 0.4983, 0.3715], ["Si", 0.125, 0.125, 0.3237], ["Si", 0.375, 0.375, 0.3237], ["Si", 0.125, 0.625, 0.3237], ["Si", 0.375, 0.875, 0.3237], ["Si", 0.625, 0.125, 0.3237], ["Si", 0.875, 0.375, 0.3237], ["Si", 0.625, 0.625, 0.3237], ["Si", 0.875, 0.875, 0.3237], ["Si", 0.0, 0.0, 0.2774], ["Si", 0.25, 0.25, 0.2774], ["Si", 0.0, 0.5, 0.2774], ["Si", 0.25, 0.75, 0.2774], ["Si", 0.5, 0.0, 0.2774], ["Si", 0.75, 0.25, 0.2774], ["Si", 0.5, 0.5, 0.2774], ["Si", 0.75, 0.75, 0.2774], ["Si", 0.125, 0.375, 0.2312], ["Si", 0.375, 0.125, 0.2312], ["Si", 0.125, 0.875, 0.2312], ["Si", 0.375, 0.625, 0.2312], ["Si", 0.625, 0.375, 0.2312], ["Si", 0.875, 0.125, 0.2312], ["Si", 0.625, 0.875, 0.2312], ["Si", 0.875, 0.625, 0.2312], ["Si", 0.0, 0.25, 0.1849], ["Si", 0.25, 0.0, 0.1849], ["Si", 0.0, 0.75, 0.1849], ["Si", 0.25, 0.5, 0.1849], ["Si", 0.5, 0.25, 0.1849], ["Si", 0.75, 0.0, 0.1849], ["Si", 0.5, 0.75, 0.1849], ["Si", 0.75, 0.5, 0.1849], ["Si", 0.125, 0.125, 0.1387], ["Si", 0.375, 0.375, 0.1387], ["Si", 0.125, 0.625, 0.1387], ["Si", 0.375, 0.875, 0.1387], ["Si", 0.625, 0.125, 0.1387], ["Si", 0.875, 0.375, 0.1387], ["Si", 0.625, 0.625, 0.1387], ["Si", 0.875, 0.875, 0.1387], ["Si", 0.9985, 0.0015, 0.0924], ["Si", 0.2449, 0.2555, 0.0889], ["Si", 0.9983, 0.501, 0.0896], ["Si", 0.2515, 0.7453, 0.0942], ["Si", 0.4987, 0.0007, 0.0923], ["Si", 0.7506, 0.252, 0.095], ["Si", 0.4957, 0.5035, 0.091], ["Si", 0.7476, 0.7518, 0.0901], ["Si", 0.1189, 0.3797, 0.0377], ["Si", 0.3727, 0.124, 0.0457], ["Si", 0.1222, 0.8664, 0.051], ["Si", 0.3678, 0.6266, 0.0429], ["Si", 0.6346, 0.3829, 0.0498], ["Si", 0.8719, 0.131, 0.0476], ["Si", 0.6182, 0.8748, 0.0431], ["Si", 0.8704, 0.6271, 0.0429], ["Si", 0.96, 0.2731, 0.9961], ["Si", 0.2625, 0.9691, 0.0059], ["Si", 0.0072, 0.7459, 0.9989], ["Si", 0.2166, 0.54, 0.9918], ["Si", 0.5208, 0.2454, 0.0085], ["Si", 0.7265, 0.0279, 0.0031], ["Si", 0.471, 0.7703, 0.9959], ["Si", 0.7594, 0.4885, 0.9948], ["O", 0.7881, 0.0447, 0.8654], ["Hf", 0.0676, 0.3601, 0.8284], ["O", 0.4478, 0.3253, 0.7435], ["Hf", 0.6317, 0.1799, 0.6523], ["Hf", 0.1632, 0.8715, 0.8499], ["Al", 0.0539, 0.8693, 0.6527], ["Hf", 0.1303, 0.2586, 0.7298], ["O", 0.2235, 0.1409, 0.6226], ["O", 0.7474, 0.4317, 0.773], ["O", 0.3824, 0.8687, 0.4809], ["Hf", 0.385, 0.4046, 0.8036], ["O", 0.5456, 0.3541, 0.6509], ["O", 0.1582, 0.6004, 0.7052], ["O", 0.5625, 0.7474, 0.8505], ["O", 0.7533, 0.975, 0.5671], ["Hf", 0.5577, 0.8453, 0.7051], ["Hf", 0.3722, 0.773, 0.5808], ["Hf", 0.909, 0.6424, 0.8561], ["O", 0.2915, 0.9413, 0.5822], ["O", 0.3691, 0.8777, 0.9849], ["O", 0.0103, 0.9718, 0.8828], ["O", 0.3991, 0.2097, 0.8151], ["O", 0.2348, 0.2465, 0.9394], ["Hf", 0.5924, 0.532, 0.6499], ["O", 0.0965, 0.9795, 0.7984], ["O", 0.0175, 0.2092, 0.5807], ["O", 0.0273, 0.4908, 0.6078], ["O", 0.8115, 0.802, 0.873], ["O", 0.8795, 0.8769, 0.471], ["O", 0.6918, 0.2844, 0.8876], ["Hf", 0.6259, 0.6474, 0.5496], ["O", 0.9284, 0.4503, 0.8711], ["O", 0.0723, 0.7216, 0.88], ["Al", 0.8791, 0.9075, 0.9135], ["Hf", 0.1449, 0.0653, 0.5628], ["O", 0.6799, 0.8309, 0.6539], ["O", 0.9313, 0.9186, 0.6891], ["O", 0.472, 0.4744, 0.877], ["O", 0.0545, 0.5403, 0.508], ["O", 0.1418, 0.765, 0.7781], ["O", 0.6233, 0.1408, 0.9826], ["Hf", 0.8556, 0.3724, 0.7185], ["Hf", 0.6876, 0.6107, 0.7689], ["O", 0.3086, 0.7444, 0.8659], ["Hf", 0.1272, 0.3144, 0.6227], ["O", 0.5481, 0.0323, 0.7987], ["O", 0.5677, 0.9744, 0.8824], ["O", 0.378, 0.3627, 0.4829], ["Hf", 0.4193, 0.7195, 0.8057], ["O", 0.0089, 0.4037, 0.7611], ["Al", 0.4062, 0.3501, 0.6847], ["O", 0.2416, 0.3976, 0.8626], ["O", 0.9398, 0.8168, 0.958], ["O", 0.9801, 0.1977, 0.9494], ["O", 0.5441, 0.5306, 0.509], ["O", 0.2328, 0.1743, 0.5154], ["O", 0.6285, 0.6389, 0.7047], ["O", 0.3859, 0.7487, 0.7362], ["O", 0.4415, 0.1738, 0.6782], ["Hf", 0.2158, 0.5899, 0.8733], ["O", 0.8762, 0.6664, 0.7907], ["O", 0.8141, 0.98, 0.7829], ["O", 0.8018, 0.0719, 0.6452], ["Hf", 0.1237, 0.1204, 0.9178], ["O", 0.7657, 0.4473, 0.6649], ["O", 0.0048, 0.3095, 0.6772], ["O", 0.0763, 0.5552, 0.8247], ["Hf", 0.3604, 0.0203, 0.645], ["O", 0.8838, 0.3828, 0.4772], ["Hf", 0.3052, 0.669, 0.68], ["Hf", 0.7755, 0.3813, 0.8429], ["Hf", 0.6766, 0.9083, 0.8288], ["Hf", 0.5862, 0.6084, 0.8988], ["O", 0.1934, 0.8738, 0.6813], ["O", 0.3052, 0.574, 0.8102], ["O", 0.5447, 0.8179, 0.5564], ["O", 0.9522, 0.7471, 0.6316], ["O", 0.2686, 0.5147, 0.9394], ["O", 0.2565, 0.0079, 0.8815], ["Hf", 0.6564, 0.1202, 0.9103], ["Hf", 0.8296, 0.0527, 0.7189], ["O", 0.8597, 0.3801, 0.9833], ["O", 0.5225, 0.5555, 0.7887], ["O", 0.0182, 0.0299, 0.5138], ["O", 0.5394, 0.0371, 0.5097], ["O", 0.3371, 0.9083, 0.8062], ["O", 0.4105, 0.521, 0.6797], ["Hf", 0.0468, 0.6098, 0.7577], ["O", 0.9107, 0.5719, 0.7094], ["O", 0.4033, 0.968, 0.7142], ["O", 0.7347, 0.6, 0.6022], ["O", 0.4668, 0.3455, 0.9731], ["O", 0.7011, 0.5392, 0.9475], ["O", 0.11, 0.6438, 0.9806], ["O", 0.7484, 0.7103, 0.5075], ["O", 0.5267, 0.0458, 0.6115], ["Hf", 0.8925, 0.5739, 0.6411], ["O", 0.6301, 0.0233, 0.7098], ["O", 0.4707, 0.1817, 0.9015], ["O", 0.8912, 0.2583, 0.8184], ["O", 0.1664, 0.0072, 0.9675], ["O", 0.6242, 0.799, 0.7699], ["O", 0.777, 0.1928, 0.5097], ["O", 0.0874, 0.1898, 0.8529], ["Hf", 0.2276, 0.919, 0.7494], ["O", 0.772, 0.9969, 0.9502], ["Hf", 0.8398, 0.1479, 0.5693], ["Hf", 0.8233, 0.896, 0.6254], ["Hf", 0.9465, 0.0785, 0.8219], ["O", 0.7267, 0.5655, 0.8515], ["O", 0.2346, 0.6744, 0.6126], ["Hf", 0.4178, 0.0564, 0.8529], ["O", 0.268, 0.6986, 0.5236], ["O", 0.2162, 0.349, 0.7798], ["O", 0.2346, 0.4079, 0.5789], ["O", 0.2492, 0.1137, 0.7416], ["O", 0.9759, 0.1472, 0.7468], ["O", 0.2422, 0.3299, 0.6795], ["O", 0.419, 0.8219, 0.6476], ["Al", 0.5895, 0.9765, 0.5603], ["Hf", 0.1581, 0.559, 0.5629], ["O", 0.025, 0.9595, 0.604], ["Hf", 0.4496, 0.1302, 0.7494], ["Hf", 0.3699, 0.3417, 0.9167], ["O", 0.7453, 0.2258, 0.7088], ["O", 0.5137, 0.7094, 0.9485], ["O", 0.7144, 0.2451, 0.5973], ["O", 0.4905, 0.6167, 0.599]]}, "structure_after_r2scan": {"lattice_angstrom": [[10.88, 0.0, 0.0], [0.0, 10.88, 0.0], [0.0, 0.0, 29.413]], "sites_fractional": [["Si", 0.9829, 0.9825, 0.462], ["Si", 0.2772, 0.2547, 0.4688], ["Si", 0.9902, 0.4826, 0.4608], ["Si", 0.2846, 0.7601, 0.4678], ["Si", 0.4832, 0.9785, 0.4625], ["Si", 0.7927, 0.2695, 0.4611], ["Si", 0.48, 0.4664, 0.4641], ["Si", 0.7827, 0.7697, 0.4576], ["Si", 0.1338, 0.3659, 0.4203], ["Si", 0.3776, 0.1215, 0.4175], ["Si", 0.133, 0.8686, 0.4221], ["Si", 0.379, 0.6161, 0.4185], ["Si", 0.6298, 0.3664, 0.42], ["Si", 0.8854, 0.1252, 0.4136], ["Si", 0.6269, 0.8723, 0.417], ["Si", 0.8832, 0.622, 0.4142], ["Si", 0.0074, 0.2527, 0.3693], ["Si", 0.249, 0.9982, 0.3717], ["Si", 0.0065, 0.7522, 0.3705], ["Si", 0.2482, 0.4979, 0.3713], ["Si", 0.5025, 0.2481, 0.3709], ["Si", 0.7495, 0.0015, 0.3701], ["Si", 0.5004, 0.7472, 0.3708], ["Si", 0.7478, 0.4985, 0.371], ["Si", 0.125, 0.125, 0.3237], ["Si", 0.375, 0.375, 0.3237], ["Si", 0.125, 0.625, 0.3237], ["Si", 0.375, 0.875, 0.3237], ["Si", 0.625, 0.125, 0.3237], ["Si", 0.875, 0.375, 0.3237], ["Si", 0.625, 0.625, 0.3237], ["Si", 0.875, 0.875, 0.3237], ["Si", 0.0, 0.0, 0.2774], ["Si", 0.25, 0.25, 0.2774], ["Si", 0.0, 0.5, 0.2774], ["Si", 0.25, 0.75, 0.2774], ["Si", 0.5, 0.0, 0.2774], ["Si", 0.75, 0.25, 0.2774], ["Si", 0.5, 0.5, 0.2774], ["Si", 0.75, 0.75, 0.2774], ["Si", 0.125, 0.375, 0.2312], ["Si", 0.375, 0.125, 0.2312], ["Si", 0.125, 0.875, 0.2312], ["Si", 0.375, 0.625, 0.2312], ["Si", 0.625, 0.375, 0.2312], ["Si", 0.875, 0.125, 0.2312], ["Si", 0.625, 0.875, 0.2312], ["Si", 0.875, 0.625, 0.2312], ["Si", 0.0, 0.25, 0.1849], ["Si", 0.25, 0.0, 0.1849], ["Si", 0.0, 0.75, 0.1849], ["Si", 0.25, 0.5, 0.1849], ["Si", 0.5, 0.25, 0.1849], ["Si", 0.75, 0.0, 0.1849], ["Si", 0.5, 0.75, 0.1849], ["Si", 0.75, 0.5, 0.1849], ["Si", 0.125, 0.125, 0.1387], ["Si", 0.375, 0.375, 0.1387], ["Si", 0.125, 0.625, 0.1387], ["Si", 0.375, 0.875, 0.1387], ["Si", 0.625, 0.125, 0.1387], ["Si", 0.875, 0.375, 0.1387], ["Si", 0.625, 0.625, 0.1387], ["Si", 0.875, 0.875, 0.1387], ["Si", 0.9971, 0.0028, 0.0925], ["Si", 0.2439, 0.2566, 0.089], ["Si", 0.997, 0.5022, 0.0894], ["Si", 0.2493, 0.747, 0.0938], ["Si", 0.4975, 0.0019, 0.0921], ["Si", 0.7494, 0.2534, 0.0948], ["Si", 0.4949, 0.5044, 0.0911], ["Si", 0.7465, 0.7532, 0.0902], ["Si", 0.118, 0.3811, 0.037], ["Si", 0.3701, 0.1248, 0.0455], ["Si", 0.12, 0.8695, 0.0503], ["Si", 0.3669, 0.6274, 0.0423], ["Si", 0.6331, 0.3847, 0.0491], ["Si", 0.8707, 0.1322, 0.0468], ["Si", 0.6172, 0.8768, 0.0425], ["Si", 0.8682, 0.6292, 0.0425], ["Si", 0.9573, 0.2756, 0.996], ["Si", 0.2607, 0.9709, 0.0052], ["Si", 0.0053, 0.7484, 0.9989], ["Si", 0.2138, 0.5437, 0.9921], ["Si", 0.5177, 0.2467, 0.0089], ["Si", 0.7236, 0.0314, 0.0023], ["Si", 0.4688, 0.7729, 0.9963], ["Si", 0.7581, 0.4904, 0.9945], ["O", 0.7822, 0.0495, 0.8642], ["Hf", 0.0639, 0.3661, 0.8273], ["O", 0.4438, 0.3325, 0.7416], ["Hf", 0.6276, 0.1876, 0.6499], ["Hf", 0.1566, 0.8765, 0.8481], ["Al", 0.0476, 0.8787, 0.6516], ["Hf", 0.1271, 0.2665, 0.728], ["O", 0.2188, 0.1487, 0.6213], ["O", 0.7435, 0.4388, 0.7712], ["O", 0.3821, 0.8718, 0.4798], ["Hf", 0.3802, 0.4104, 0.8021], ["O", 0.5427, 0.3618, 0.6493], ["O", 0.1562, 0.6092, 0.7052], ["O", 0.5581, 0.7523, 0.849], ["O", 0.7483, 0.9797, 0.5664], ["Hf", 0.5505, 0.8543, 0.7048], ["Hf", 0.3677, 0.7798, 0.579], ["Hf", 0.9044, 0.6471, 0.8553], ["O", 0.2866, 0.948, 0.5808], ["O", 0.3666, 0.8789, 0.9841], ["O", 0.0035, 0.9752, 0.8813], ["O", 0.3982, 0.2166, 0.8132], ["O", 0.2301, 0.2521, 0.9371], ["Hf", 0.5892, 0.5396, 0.6486], ["O", 0.0894, 0.9865, 0.7968], ["O", 0.0148, 0.2168, 0.5791], ["O", 0.0244, 0.4989, 0.6066], ["O", 0.8067, 0.8058, 0.8731], ["O", 0.8774, 0.8794, 0.4708], ["O", 0.6843, 0.2869, 0.8837], ["Hf", 0.6213, 0.653, 0.5482], ["O", 0.9235, 0.4552, 0.8687], ["O", 0.0679, 0.7259, 0.879], ["Al", 0.8752, 0.91, 0.9137], ["Hf", 0.1419, 0.0727, 0.5607], ["O", 0.6733, 0.8392, 0.6542], ["O", 0.9248, 0.9262, 0.6881], ["O", 0.4677, 0.4833, 0.8771], ["O", 0.0523, 0.5432, 0.5064], ["O", 0.1378, 0.7723, 0.7787], ["O", 0.62, 0.144, 0.9818], ["Hf", 0.8524, 0.3793, 0.7167], ["Hf", 0.6821, 0.6174, 0.7683], ["O", 0.3026, 0.751, 0.8638], ["Hf", 0.1234, 0.3218, 0.621], ["O", 0.5423, 0.0353, 0.7973], ["O", 0.5616, 0.9805, 0.8809], ["O", 0.3765, 0.3656, 0.4817], ["Hf", 0.4139, 0.7247, 0.8044], ["O", 0.0061, 0.4114, 0.7598], ["Al", 0.4029, 0.3575, 0.6828], ["O", 0.238, 0.4035, 0.8612], ["O", 0.9379, 0.8191, 0.9576], ["O", 0.977, 0.1994, 0.9492], ["O", 0.5393, 0.5357, 0.5083], ["O", 0.2301, 0.1796, 0.5138], ["O", 0.6239, 0.6432, 0.704], ["O", 0.3814, 0.7555, 0.7349], ["O", 0.4365, 0.1819, 0.6763], ["Hf", 0.2126, 0.5955, 0.8732], ["O", 0.8733, 0.6735, 0.79], ["O", 0.808, 0.988, 0.7816], ["O", 0.7942, 0.0761, 0.6448], ["Hf", 0.1201, 0.1246, 0.9172], ["O", 0.7624, 0.4548, 0.6635], ["O", 0.0009, 0.3179, 0.6756], ["O", 0.074, 0.5611, 0.8239], ["Hf", 0.3555, 0.0284, 0.6431], ["O", 0.8822, 0.3851, 0.4761], ["Hf", 0.3014, 0.6757, 0.6782], ["Hf", 0.77, 0.3863, 0.8408], ["Hf", 0.6708, 0.915, 0.8279], ["Hf", 0.5846, 0.6143, 0.8989], ["O", 0.1866, 0.88, 0.6805], ["O", 0.3004, 0.5792, 0.8093], ["O", 0.541, 0.824, 0.5555], ["O", 0.9476, 0.7549, 0.6308], ["O", 0.2649, 0.5182, 0.9391], ["O", 0.2503, 0.0146, 0.8787], ["Hf", 0.6508, 0.1248, 0.9094], ["Hf", 0.8243, 0.0611, 0.718], ["O", 0.8587, 0.3832, 0.9819], ["O", 0.5172, 0.5605, 0.7871], ["O", 0.0152, 0.0337, 0.5127], ["O", 0.5359, 0.0431, 0.508], ["O", 0.3321, 0.9153, 0.8045], ["O", 0.4063, 0.5277, 0.6784], ["Hf", 0.043, 0.6162, 0.7573], ["O", 0.9096, 0.5778, 0.7078], ["O", 0.3965, 0.9762, 0.7126], ["O", 0.7312, 0.6096, 0.6013], ["O", 0.462, 0.3451, 0.9728], ["O", 0.7008, 0.5422, 0.9467], ["O", 0.1078, 0.6472, 0.9798], ["O", 0.7451, 0.7128, 0.5067], ["O", 0.5221, 0.052, 0.6096], ["Hf", 0.889, 0.5813, 0.6395], ["O", 0.6208, 0.0331, 0.7097], ["O", 0.4659, 0.187, 0.8999], ["O", 0.8861, 0.264, 0.8164], ["O", 0.1685, 0.0106, 0.9655], ["O", 0.6202, 0.8052, 0.7687], ["O", 0.7763, 0.1954, 0.5086], ["O", 0.0807, 0.1957, 0.8521], ["Hf", 0.222, 0.9271, 0.7482], ["O", 0.7678, 0.0002, 0.949], ["Hf", 0.8388, 0.151, 0.5676], ["Hf", 0.8163, 0.901, 0.6245], ["Hf", 0.9402, 0.0847, 0.8214], ["O", 0.7222, 0.5712, 0.8498], ["O", 0.2319, 0.6796, 0.6111], ["Hf", 0.4123, 0.0628, 0.8514], ["O", 0.2648, 0.704, 0.522], ["O", 0.2121, 0.3549, 0.7785], ["O", 0.2309, 0.4138, 0.5771], ["O", 0.2438, 0.1207, 0.7399], ["O", 0.971, 0.1563, 0.7443], ["O", 0.2388, 0.3379, 0.678], ["O", 0.4132, 0.8294, 0.6463], ["Al", 0.5852, 0.9825, 0.5585], ["Hf", 0.1548, 0.5644, 0.5611], ["O", 0.0186, 0.9702, 0.6034], ["Hf", 0.4474, 0.1372, 0.7474], ["Hf", 0.3674, 0.3472, 0.9164], ["O", 0.7407, 0.234, 0.7066], ["O", 0.5125, 0.7138, 0.9483], ["O", 0.714, 0.25, 0.5957], ["O", 0.4863, 0.6248, 0.5983]]}, "definitions": "The barrier for holes is the channel's valence edge less the insulator's, and that for electrons is the insulator's conduction edge less the channel's. By our own rule, the glass's valence edge passes over one filled level for every 20 anions, which in oxides usually puts it 0.2 to 0.7 eV under the highest, and with nitrogen can put it further. Its conduction edge passes over up to as many empty levels that are spread over fewer than ten atoms.", "run_times": ["r²SCAN and HSE06 on the channel's crystal in our DFT code (8 atoms): 26 s on 16 vCPUs (Intel Xeon).", "melt, quench and vibrations of the glass with PET-MAD, 6 runs (103 atoms): 2,058 to 2,235 s each on 4 vCPUs (AMD EPYC).", "r²SCAN relaxation of the glass in our DFT code, 6 runs (103 atoms): 117 to 565 s each on 16 vCPUs (AMD EPYC, Intel Xeon).", "levels of the glass in our DFT code, once with HSE06 and twice with dielectric-dependent PBE0, 6 runs (103 atoms): 446 to 1,844 s each on 16 vCPUs (AMD EPYC, Intel Xeon).", "melt and quench of the insulator on the channel with PET-MAD, 10 runs (216 atoms): 785 to 1,199 s each on 16 vCPUs (AMD EPYC, Intel Xeon).", "r²SCAN relaxation of the stack in our DFT code, 10 runs (216 atoms): 155 to 498 s each on 16 vCPUs (AMD EPYC, Intel Xeon)."]}